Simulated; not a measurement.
{"formula": "ThPt2Si2", "space_group": "P4/nmm", "property": "plasma frequency and Fermi velocity", "method": {"name": "r²SCAN", "program": "The DFT code and BoltzTraP2 26.3.1", "known_error": "In our tests on 28 metals, its plasma frequencies missed the measured ones by 13% in the median and were mostly too high, most of all in the magnets Fe and FeSn, at 1.7 and 2.6 times the measured."}, "notes": ["BoltzTraP2 interpolated the bands from 720 irreducible k-points. The sums over the Fermi surface are at 300 K, without spin–orbit coupling. The plasma frequency is Drude's, unscreened. All electrons are taken to have one mean free path λ, which isn't calculated. Correlations that make electrons heavier are left out."], "structure": {"origin_choice": 2, "cell": {"a": 4.277, "c": 9.801}, "sites": [["Th", "2c", 0.25, 0.25, 0.2499], ["Pt", "2a", 0.75, 0.25, 0], ["Pt", "2c", 0.25, 0.25, 0.6189], ["Si", "2b", 0.75, 0.25, 0.5], ["Si", "2c", 0.25, 0.25, 0.8684]], "relaxed_in": "r²SCAN", "starting_structure": "a calculated one from the Materials Project"}, "values": {"plasma_frequency_eV": 4.06, "rms_fermi_velocity_1e5_m_per_s": 6.19, "resistivity_times_mean_free_path_1e-16_ohm_m2": 19.0, "lowest_plasma_frequency_eV": 2.27, "highest_plasma_frequency_eV": 4.71, "resistivity_times_mean_free_path_along_best_axis_1e-16_ohm_m2": 14.1, "resistivity_times_mean_free_path_along_worst_axis_1e-16_ohm_m2": 62.6}, "ground_state": {"method": "r²SCAN", "program": "dft", "energy_above_hull_meV_per_atom": 0, "magnetic_order": "none"}, "notes_on_the_results": {"notes": ["The plasma frequency is 4.71 eV in the ab plane and 2.27 along c, with a root mean square of 4.06. On their own k-mesh, these sums have 0.30 states per eV and atom at the Fermi level.", "The resistivity times λ is 14.1 × 10⁻¹⁶ Ω m² in the ab plane and 62.6 along c, with a harmonic mean of 19.0."]}, "run_times": {"this_property": ["r²SCAN single point with band energies (10 atoms, 256 k-points, bands at 50 k-points): 23 s on 4 vCPUs (AMD EPYC).", "r²SCAN single point with band energies, 6 runs (10 atoms, 256 k-points): from 8 s (bands at 126 k-points) to 22 s (bands at 720 k-points) on 16 vCPUs (AMD EPYC), summing to 85 s.", "BoltzTraP2, band interpolation and Boltzmann transport, 4 runs (10 atoms): from 4 s (5 bands, 50 irreducible k-points) to 7 s (6 bands, 720 irreducible k-points) on 4 vCPUs (AMD EPYC), summing to 21 s.", "Together these used 26 vCPU-minutes."]}}